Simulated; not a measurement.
{"subject": "Diffusion of Rh along the coincidence interface of Ru(0001) with Ti-terminated TiN(111)", "series": ["Solutes and the host's own atoms diffusing along the coincidence interface of Ru(0001) with Ti-terminated TiN(111), in which the moving element changes", "Diffusion of Rh along interfaces of Ru (hcp), in which the liner or cap changes"], "method": "Plane-wave PAW r²SCAN, at a cutoff of 510 eV, with no spin–orbit coupling, zero-point energy, tunnelling or entropy. The periodic cell has 187 sites and one defect, 10.8 Å from its images. Its size is fixed, as are the atoms at its second interface, 12.9 Å away through the Ru and 9.5 Å on the other side. The perfect crystal's cell has 96 sites, and meshes that are about as dense. A learned potential proposed the defect's forms and the hops between them, some of several atoms at once, from 4.5 Å into the Ru, where heights are negative, to 1.0 Å beyond the interface. The guest wasn't tried on the sites of the TiN or inside that, where it may lie lower. An optimiser of ours then relaxed on r²SCAN's forces the forms that might be lowest, and the forms and saddles of the lowest routes, aiming at 0.03 eV/Å, on 4 k-points and with a Gaussian smearing of 0.25 eV. Those runs had no spin. It passed by those of the host's hops that the potential, corrected by the case's DFT results, put about 0.3 eV or more under their route's top. Hops in which atoms pass from site to site in a ring round the cell were left out. Each relaxed hop was traced from end to end, in steps that move no atom by more than about 1 Å, so a short one may have no points but its ends and its top. No frequencies were calculated. Each energy is a single point on 25 k-points, with a search for lower electronic states, extrapolated from a smearing of 0.15 eV. There the program solves a few k-points and interpolates to the rest, and the search's trials take a coarser mesh. The other methods are such single points on r²SCAN's deciding structures, on 25 k-points, scaled to their own volume of Ru: PBEsol (480 eV, lengths × 0.9954) and RPBE (480 eV, lengths × 1.0116). Lengths, charges and moments are r²SCAN's. A route is a chain of hops that carries Rh on without end, at least partly along the named direction, and its migration barrier is its highest point over that defect's lowest form. A guest and its vacancy or extra atom travel together, within about half the cell's width, so routes on which they part are left out. Each activation energy counts from the lowest state in its own cell, so where the interface binds the mover it can have a higher one than the crystal and still carry more. An activation energy adds the cost of forming that defect from the lowest state of Rh in the same cell, with the host's atoms taken from or given to the perfect crystal.", "known_errors": "In random cases without a gap, a second search, twice as hard and on another potential, changed the easiest direction's value by 0.03 eV on average (2% of the mean value), and by over 0.1 eV in 4 of 32, and the other direction's by 0.02 eV on average (1% of the mean value), and by over 0.1 eV in 3 of 32. In tests, mostly of metals' grain boundaries, a new search in a cell of about twice the area changed the easiest direction's value by 0.15 eV on average (8% of the mean value), and by over 0.1 eV in 7 of 12, and the other direction's by 0.13 eV on average (6% of the mean value), and by over 0.1 eV in 3 of 11. One ordered boundary or interface at 0 K isn't a real one, which is more disordered and has many routes.", "lab_check": "This sort missed its lab check, of activation energies along wires' interfaces. Differences between liners or caps were off by 0.39 eV, or 128% of their measured size. Real liners and caps are often amorphous, and ours are crystals.", "clean_interface": {"method": "r²SCAN", "surface_cells_of_wire_and_partner": [16, 13], "angle_between_their_shortest_lattice_vectors_deg": 13.9, "wire_strain_percent": 0, "partner_principal_strains_percent": [0.3, 0.3], "wire_thickness_A": 12.9, "partner_thickness_A": 9.5, "wire_atoms_in_a_full_layer": 16, "wire_atoms_added_at_the_interface": 0, "wires_outer_layers": [{"atoms": 16, "spacing_from_the_partners_first_layer_A": 2.24}], "pairs_across_the_interface": {"Ru-N": {"shortest_A": 3.45}, "Ru-Ti": {"shortest_A": 2.41, "within_3.67_A": {"pairs_per_nm2": 53.3, "mean_A": 2.99}}}, "work_of_separation_J_m2": 5.19, "work_of_parting_one_layer_within_the_wire_J_m2": 4.95, "found_by": "learned potentials' searches over translations and the number of the wire's atoms, with the lowest forms relaxed in r²SCAN. The orientation and termination were chosen, and the interface was kept sharp."}, "in_the_perfect_crystal": [{"defect": "Rh on a site", "searched": {"PET-MAD": {"starts": 5, "forms": 1}, "r²SCAN": {"forms": 1}}, "forms": [{"form": "A", "Rh": {"neighbours_A": {"Ru": [2.65, 2.65, 2.65, 2.65, 2.65, 2.65, 2.71, 2.71, 2.71, 2.71, 2.71, 2.71]}, "next_atom_beyond_those_A": 3.78, "Voronoi_volume_A3": 13.6, "from_the_nearest_Ru_site_A": 0.0, "Bader_charge_e": -0.23}, "over_the_lowest_form_eV": {"r²SCAN": 0.0}}], "lowest_form_over_the_lowest_state_of_Rh_here_eV": {"r²SCAN": 0.0, "PBEsol": 0.0, "RPBE": 0.0}}, {"defect": "Rh in place of Ru, with one Ru vacancy", "searched": {"PET-MAD": {"starts": 40, "forms": 10, "paths": 33}, "r²SCAN": {"forms": 8, "paths": 3, "further_tops_looked_at": 3}}, "forms": [{"form": "A", "Rh": {"neighbours_A": {"Ru": [2.64, 2.64, 2.65, 2.65, 2.66, 2.66, 2.69, 2.7, 2.72, 2.72, 2.74]}, "next_atom_beyond_those_A": 3.75, "Voronoi_volume_A3": 14.6, "from_the_nearest_Ru_site_A": 0.02, "Bader_charge_e": -0.23}, "emptiest_Ru_site_before_it_was_emptied": {"neighbours_A": {"Ru": [2.64, 2.64, 2.64, 2.64, 2.64, 2.64, 2.7, 2.7, 2.7, 2.7, 2.7, 2.7]}, "next_atom_beyond_those_A": 3.78, "Voronoi_volume_A3": 13.5}, "nearest_atom_to_that_site_now_A": 2.61, "Rh_to_that_A": 2.69, "over_the_lowest_form_eV": {"r²SCAN": 0.0}}, {"form": "B", "Rh": {"neighbours_A": {"Ru": [2.64, 2.64, 2.64, 2.65, 2.65, 2.65, 2.7, 2.7, 2.7, 2.7, 2.7, 2.7]}, "next_atom_beyond_those_A": 3.78, "Voronoi_volume_A3": 13.5, "from_the_nearest_Ru_site_A": 0.0, "Bader_charge_e": -0.23}, "emptiest_Ru_site_before_it_was_emptied": {"neighbours_A": {"Ru": [2.64, 2.64, 2.64, 2.64, 2.64, 2.64, 2.7, 2.7, 2.7, 2.7, 2.7, 2.7]}, "next_atom_beyond_those_A": 3.78, "Voronoi_volume_A3": 13.5}, "nearest_atom_to_that_site_now_A": 2.59, "Rh_to_that_A": 4.26, "over_the_lowest_form_eV": {"r²SCAN": 0.07}}, {"form": "C", "Rh": {"neighbours_A": {"Ru": [2.65, 2.65, 2.65, 2.65, 2.65, 2.66, 2.71, 2.71, 2.71, 2.71, 2.71, 2.71]}, "next_atom_beyond_those_A": 3.78, "Voronoi_volume_A3": 13.6, "from_the_nearest_Ru_site_A": 0.0, "Bader_charge_e": -0.22}, "emptiest_Ru_site_before_it_was_emptied": {"neighbours_A": {"Ru": [2.64, 2.64, 2.64, 2.64, 2.64, 2.64, 2.7, 2.7, 2.7, 2.7, 2.7, 2.7]}, "next_atom_beyond_those_A": 3.78, "Voronoi_volume_A3": 13.5}, "nearest_atom_to_that_site_now_A": 2.61, "Rh_to_that_A": 4.68, "over_the_lowest_form_eV": {"r²SCAN": 0.09}}, {"form": "D", "Rh": {"neighbours_A": {"Ru": [2.65, 2.65, 2.65, 2.65, 2.65, 2.65, 2.7, 2.7, 2.71, 2.71, 2.72, 2.72]}, "next_atom_beyond_those_A": 3.77, "Voronoi_volume_A3": 13.6, "from_the_nearest_Ru_site_A": 0.01, "Bader_charge_e": -0.22}, "emptiest_Ru_site_before_it_was_emptied": {"neighbours_A": {"Ru": [2.64, 2.64, 2.64, 2.64, 2.64, 2.64, 2.7, 2.7, 2.7, 2.7, 2.7, 2.7]}, "next_atom_beyond_those_A": 3.78, "Voronoi_volume_A3": 13.5}, "nearest_atom_to_that_site_now_A": 2.61, "Rh_to_that_A": 4.69, "over_the_lowest_form_eV": {"r²SCAN": 0.11}}], "lowest_form_over_the_lowest_state_of_Rh_here_eV": {"r²SCAN": 2.76, "PBEsol": 2.99, "RPBE": 2.6}, "main_hops": [{"hop": 1, "between_forms": ["A", "A"], "atoms_that_move_A": [["Rh", 2.67]], "Rh_at_the_top": {"neighbours_A": {"Ru": [2.4, 2.46, 2.46, 2.57, 2.8, 2.8, 2.81, 2.81]}, "next_atom_beyond_those_A": 3.47, "Voronoi_volume_A3": 16.8, "Bader_charge_e": -0.12}, "top_over_its_two_ends_eV": {"r²SCAN": [2.26, 2.26]}, "top_over_the_lowest_form_eV": {"r²SCAN": 2.26}}, {"hop": 2, "between_forms": ["A", "A"], "atoms_that_move_A": [["Ru", 2.69]], "Ru_at_the_top": {"neighbours_A": {"Ru": [2.37, 2.44, 2.44, 2.8, 2.8, 2.8, 2.8], "Rh": [2.57]}, "next_atom_beyond_those_A": 3.47, "Voronoi_volume_A3": 16.7, "Bader_charge_e": 0.12}, "top_over_its_two_ends_eV": {"r²SCAN": [2.32, 2.32]}, "top_over_the_lowest_form_eV": {"r²SCAN": 2.32}}, {"hop": 3, "between_forms": ["A", "D"], "atoms_that_move_A": [["Ru", 2.68]], "Ru_at_the_top": {"neighbours_A": {"Ru": [2.39, 2.44, 2.44, 2.55, 2.81, 2.81, 2.82, 2.82]}, "next_atom_beyond_those_A": 3.47, "Voronoi_volume_A3": 16.7, "Bader_charge_e": 0.09}, "top_over_its_two_ends_eV": {"r²SCAN": [2.39, 2.29]}, "top_over_the_lowest_form_eV": {"r²SCAN": 2.39}}], "lowest_route_in_any_direction": {"hops_in_a_repeat": 5, "repeat_A": 2.7, "highest_hop": 3, "migration_barrier_eV": {"r²SCAN": 2.39, "PBEsol": 2.47, "RPBE": 2.2}}}, {"defect": "Rh as an interstitial, or on a site beside an interstitial Ru atom", "not_calculated": "The learned potential put this defect's forms, and any routes that it found, over 1 eV above another's."}], "at_the_interface": [{"defect": "Rh on a site", "searched": {"PET-MAD": {"starts": 28, "forms": 12}, "r²SCAN": {"forms": 7}}, "forms": [{"form": "A", "Rh": {"height_A": -1.04, "neighbours_A": {"Ru": [2.65, 2.65, 2.65, 2.7, 2.7, 2.7, 2.73, 2.73, 2.73], "Ti": [2.77, 2.78, 2.78]}, "next_atom_beyond_those_A": 3.36, "Voronoi_volume_A3": 14.2, "from_the_nearest_Ru_site_A": 0.07, "Bader_charge_e": -0.67}, "over_the_lowest_form_eV": {"r²SCAN": 0.0}}, {"form": "B", "Rh": {"height_A": -1.17, "neighbours_A": {"Ti": [2.38], "Ru": [2.62, 2.63, 2.66, 2.68, 2.68, 2.69, 2.69, 2.69, 2.75]}, "next_atom_beyond_those_A": 3.46, "Voronoi_volume_A3": 14.2, "from_the_nearest_Ru_site_A": 0.04, "Bader_charge_e": -0.57}, "over_the_lowest_form_eV": {"r²SCAN": 0.01}}, {"form": "C", "Rh": {"height_A": -1.02, "neighbours_A": {"Ti": [2.63, 2.65, 2.98], "Ru": [2.68, 2.7, 2.71, 2.71, 2.71, 2.74, 2.74, 2.75, 2.8]}, "next_atom_beyond_those_A": 3.57, "Voronoi_volume_A3": 14.4, "from_the_nearest_Ru_site_A": 0.06, "Bader_charge_e": -0.74}, "over_the_lowest_form_eV": {"r²SCAN": 0.03}}], "lowest_form_over_the_lowest_state_of_Rh_here_eV": {"r²SCAN": 0.0, "PBEsol": 0.0, "RPBE": 0.0}}, {"defect": "Rh in place of Ru, with one Ru vacancy", "searched": {"PET-MAD": {"starts": 292, "forms": 266, "paths": 449}, "r²SCAN": {"forms": 22, "paths": 9, "further_tops_looked_at": 9}}, "forms": [{"form": "A", "Rh": {"height_A": -1.16, "neighbours_A": {"Ti": [2.38], "Ru": [2.61, 2.63, 2.65, 2.67, 2.68, 2.69, 2.75, 2.82]}, "next_atom_beyond_those_A": 3.3, "Voronoi_volume_A3": 15.1, "from_the_nearest_Ru_site_A": 0.12, "Bader_charge_e": -0.65}, "emptiest_Ru_site_before_it_was_emptied": {"height_A": -1.21, "neighbours_A": {"Ti": [2.41], "Ru": [2.59, 2.59, 2.63, 2.67, 2.67, 2.68, 2.68, 2.69, 2.75]}, "next_atom_beyond_those_A": 3.48, "Voronoi_volume_A3": 14.1}, "nearest_atom_to_that_site_now_A": 2.18, "Rh_to_that_A": 2.69, "over_the_lowest_form_eV": {"r²SCAN": 0.0}}, {"form": "B", "Rh": {"height_A": -1.13, "neighbours_A": {"Ti": [2.36], "Ru": [2.62, 2.64, 2.67, 2.68, 2.68, 2.71, 2.73, 2.79]}, "next_atom_beyond_those_A": 3.31, "Voronoi_volume_A3": 15.4, "from_the_nearest_Ru_site_A": 0.15, "Bader_charge_e": -0.63}, "emptiest_Ru_site_before_it_was_emptied": {"height_A": -1.21, "neighbours_A": {"Ti": [2.41], "Ru": [2.59, 2.59, 2.63, 2.67, 2.67, 2.68, 2.68, 2.69, 2.75]}, "next_atom_beyond_those_A": 3.48, "Voronoi_volume_A3": 14.1}, "nearest_atom_to_that_site_now_A": 2.18, "Rh_to_that_A": 2.57, "over_the_lowest_form_eV": {"r²SCAN": 0.0}}, {"form": "C", "Rh": {"height_A": -1.08, "neighbours_A": {"Ti": [2.4, 3.0, 3.05], "Ru": [2.63, 2.65, 2.65, 2.68, 2.74, 2.74, 2.8, 2.84]}, "next_atom_beyond_those_A": 3.63, "Voronoi_volume_A3": 15.1, "from_the_nearest_Ru_site_A": 0.05, "Bader_charge_e": -0.76}, "emptiest_Ru_site_before_it_was_emptied": {"height_A": -1.21, "neighbours_A": {"Ti": [2.41], "Ru": [2.59, 2.59, 2.63, 2.67, 2.67, 2.68, 2.68, 2.69, 2.75]}, "next_atom_beyond_those_A": 3.48, "Voronoi_volume_A3": 14.1}, "nearest_atom_to_that_site_now_A": 2.18, "Rh_to_that_A": 2.73, "over_the_lowest_form_eV": {"r²SCAN": 0.04}}, {"form": "D", "Rh": {"height_A": -1.01, "neighbours_A": {"Ti": [2.56, 2.68, 3.06], "Ru": [2.67, 2.69, 2.71, 2.72, 2.73, 2.73, 2.77, 2.79]}, "next_atom_beyond_those_A": 3.49, "Voronoi_volume_A3": 15.5, "from_the_nearest_Ru_site_A": 0.11, "Bader_charge_e": -0.78}, "emptiest_Ru_site_before_it_was_emptied": {"height_A": -1.11, "neighbours_A": {"Ti": [2.45, 3.07, 3.12], "Ru": [2.62, 2.66, 2.67, 2.67, 2.69, 2.7, 2.72, 2.74, 2.79]}, "next_atom_beyond_those_A": 3.69, "Voronoi_volume_A3": 14.2}, "nearest_atom_to_that_site_now_A": 2.28, "Rh_to_that_A": 2.68, "over_the_lowest_form_eV": {"r²SCAN": 0.59}}, {"form": "E", "Rh": {"height_A": -1.06, "neighbours_A": {"Ti": [2.37, 3.07, 3.12], "Ru": [2.65, 2.65, 2.66, 2.67, 2.7, 2.72, 2.74, 2.76]}, "next_atom_beyond_those_A": 3.63, "Voronoi_volume_A3": 15.0, "from_the_nearest_Ru_site_A": 0.05, "Bader_charge_e": -0.7}, "emptiest_Ru_site_before_it_was_emptied": {"height_A": -1.1, "neighbours_A": {"Ti": [2.55, 2.86], "Ru": [2.64, 2.65, 2.65, 2.66, 2.67, 2.68, 2.73, 2.73, 2.79]}, "next_atom_beyond_those_A": 3.27, "Voronoi_volume_A3": 14.3}, "nearest_atom_to_that_site_now_A": 2.42, "Rh_to_that_A": 2.78, "over_the_lowest_form_eV": {"r²SCAN": 0.69}}, {"form": "F", "Rh": {"height_A": -1.04, "neighbours_A": {"Ti": [2.39, 3.05, 3.06], "Ru": [2.66, 2.67, 2.67, 2.7, 2.72, 2.74, 2.77, 2.8]}, "next_atom_beyond_those_A": 3.62, "Voronoi_volume_A3": 15.5, "from_the_nearest_Ru_site_A": 0.07, "Bader_charge_e": -0.72}, "emptiest_Ru_site_before_it_was_emptied": {"height_A": -1.08, "neighbours_A": {"Ru": [2.64, 2.65, 2.68, 2.68, 2.7, 2.7, 2.72, 2.74, 2.8], "Ti": [2.68, 2.7, 3.03]}, "next_atom_beyond_those_A": 3.63, "Voronoi_volume_A3": 14.2}, "nearest_atom_to_that_site_now_A": 2.62, "Rh_to_that_A": 2.73, "over_the_lowest_form_eV": {"r²SCAN": 1.0}}, {"form": "G", "Rh": {"height_A": -1.08, "neighbours_A": {"Ti": [2.4, 3.06, 3.09], "Ru": [2.65, 2.66, 2.7, 2.71, 2.71, 2.71, 2.76, 2.8]}, "next_atom_beyond_those_A": 3.64, "Voronoi_volume_A3": 15.6, "from_the_nearest_Ru_site_A": 0.03, "Bader_charge_e": -0.71}, "emptiest_Ru_site_before_it_was_emptied": {"height_A": -1.08, "neighbours_A": {"Ru": [2.64, 2.65, 2.68, 2.68, 2.7, 2.7, 2.72, 2.74, 2.8], "Ti": [2.68, 2.7, 3.03]}, "next_atom_beyond_those_A": 3.63, "Voronoi_volume_A3": 14.2}, "nearest_atom_to_that_site_now_A": 2.61, "Rh_to_that_A": 2.72, "over_the_lowest_form_eV": {"r²SCAN": 1.0}}], "lowest_form_over_the_lowest_state_of_Rh_here_eV": {"r²SCAN": 1.61, "PBEsol": 1.75, "RPBE": 1.5}, "main_hops": [{"hop": 1, "between_forms": ["G", "one that isn't listed"], "atoms_that_move_A": [["Ru", 2.56]], "Ru_at_the_top": {"height_A": -0.94, "neighbours_A": {"Ti": [2.51, 2.63], "Ru": [2.52, 2.54, 2.6]}, "next_atom_beyond_those_A": 2.91, "Voronoi_volume_A3": 17.1, "Bader_charge_e": -0.63}, "top_over_the_lowest_form_eV": {"r²SCAN": 2.28}}, {"hop": 2, "between_forms": ["G", "D"], "atoms_that_move_A": [["Rh", 2.68]], "Rh_at_the_top": {"height_A": -0.84, "neighbours_A": {"Ti": [2.47, 2.55, 2.75], "Ru": [2.5, 2.56, 2.59, 3.09, 3.1], "N": [3.14]}, "next_atom_beyond_those_A": 3.55, "Voronoi_volume_A3": 17.4, "Bader_charge_e": -0.78}, "top_over_its_two_ends_eV": {"r²SCAN": [1.3, 1.71]}, "top_over_the_lowest_form_eV": {"r²SCAN": 2.3}}, {"hop": 3, "between_forms": ["one that isn't listed", "one that isn't listed"], "atoms_that_move_A": [["Ru", 2.82]], "Ru_at_the_top": {"height_A": -0.88, "neighbours_A": {"Ti": [2.43, 2.56], "Ru": [2.5, 2.56], "Rh": [2.52]}, "next_atom_beyond_those_A": 3.09, "Voronoi_volume_A3": 17.4, "Bader_charge_e": -0.64}, "top_over_the_lowest_form_eV": {"r²SCAN": 2.32}}, {"hop": 4, "between_forms": ["F", "E"], "atoms_that_move_A": [["Ru", 2.59]], "Ru_at_the_top": {"height_A": -0.92, "neighbours_A": {"Ti": [2.49, 2.62], "Ru": [2.53, 2.53], "Rh": [2.64]}, "next_atom_beyond_those_A": 2.92, "Voronoi_volume_A3": 17.2, "Bader_charge_e": -0.64}, "top_over_its_two_ends_eV": {"r²SCAN": [1.35, 1.66]}, "top_over_the_lowest_form_eV": {"r²SCAN": 2.35}}], "lowest_route_along_[2-1-10]": {"hops_in_a_repeat": 18, "repeat_A": {"[2-1-10]": 5.41, "[01-10]": 9.37}, "highest_hop": 4, "migration_barrier_eV": {"r²SCAN": 2.35, "PBEsol": 2.47, "RPBE": 2.2}}, "lowest_route_along_[01-10]": {"hops_in_a_repeat": 18, "repeat_A": {"[2-1-10]": 5.41, "[01-10]": 9.37}, "highest_hop": 4, "migration_barrier_eV": {"r²SCAN": 2.35, "PBEsol": 2.47, "RPBE": 2.2}}}, {"defect": "Rh as an interstitial, or on a site beside an interstitial Ru atom", "not_calculated": "The learned potential put this defect's forms, and any routes that it found, over 1 eV above another's."}], "result": {"in the perfect crystal": {"carried_in_r²SCAN_by": "Rh in place of Ru, with one Ru vacancy", "activation_energy_eV": {"r²SCAN": 5.16, "PBEsol": 5.46, "RPBE": 4.8}}, "along [2-1-10]": {"carried_in_r²SCAN_by": "Rh in place of Ru, with one Ru vacancy", "activation_energy_eV": {"r²SCAN": 3.96, "PBEsol": 4.22, "RPBE": 3.71}}, "along [01-10]": {"carried_in_r²SCAN_by": "Rh in place of Ru, with one Ru vacancy", "activation_energy_eV": {"r²SCAN": 3.96, "PBEsol": 4.22, "RPBE": 3.71}}, "segregation_energy_eV_negative_if_bound": {"r²SCAN": -0.3, "PBEsol": -0.29, "RPBE": -0.28}, "easiest_top_over_the_lowest_state_in_the_perfect_crystal_eV": {"r²SCAN": 3.66, "PBEsol": 3.93, "RPBE": 3.43}, "easiest_direction_less_the_perfect_crystal_eV": {"r²SCAN": -1.2, "PBEsol": -1.24, "RPBE": -1.09}, "agreement": "The methods agree on the sign. In r²SCAN, PBEsol and RPBE the activation energy is lower along the interface. They span 0.15 eV, or 12% of the largest.", "with_the_segregation_energy_counted": {"about": "That difference plus the segregation energy is the change in the activation energy of the flux of Rh, while it's dilute and in equilibrium with the perfect crystal. A strongly bound one soon fills its sites, and then gains less.", "easiest_direction_less_the_perfect_crystal_eV": {"r²SCAN": -1.5, "PBEsol": -1.53, "RPBE": -1.37}, "agreement": "The methods agree on the sign. In r²SCAN, PBEsol and RPBE that flux has a lower activation energy along the interface. They span 0.16 eV, or 10% of the largest."}, "log10_rates": {"about": "The common logarithm of (kT/h) exp(−E/kT), per second, with that activation energy as E. The prefactor is assumed, and entropies and correlation are left out, so it may be off by a few powers of ten.", "at_100_C": {"easiest direction": {"r²SCAN": -40.6, "PBEsol": -44.1, "RPBE": -37.2, "spread": 6.9}, "perfect crystal": {"r²SCAN": -56.8, "PBEsol": -60.9, "RPBE": -51.9, "spread": 9.0}}, "at_400_C": {"easiest direction": {"r²SCAN": -16.5, "PBEsol": -18.4, "RPBE": -14.6, "spread": 3.8}, "perfect crystal": {"r²SCAN": -25.5, "PBEsol": -27.7, "RPBE": -22.8, "spread": 4.9}}}}, "structures": {"of": "Rh in place of Ru, with one Ru vacancy, at the interface, relaxed in r²SCAN", "cell_A": [[10.8172, 0.0, 0.0], [-5.4086, 9.368, 0.0], [5.4086, -3.1227, 22.3658]], "interface_at_z_A": 11.18, "symbols": "N N N N N N N N N N N N N Ti Ti Ti Ti Ti Ti Ti Ti Ti Ti Ti Ti Ti Ru Ru Ru Ru Ru Ru Ru Ru Ru Ru Ru Ru Ru Ru Ru Ru Ti Ti Ti Ti Ti Ti Ti Ti Ti Ti Ti Ti Ti N N N N N N N N N N N N N Ti Ti Ti Ti Ti Ti Ti Ti Ti Ti Ti Ti Ti N N N N N N N N N N N N N Ti Ti Ti Ti Ti Ti Ti Ti Ti Ti Ti Ti Ti Ru Ru Ru Ru Ru Ru Ru Ru Ru Ru Ru Ru Ru Ru Ru Ru Ru Ru Ru Ru Ru Ru Ru Ru Ru Ru Ru Ru Ru Ru Ru Ru Ru Ru Ru Ru Ru Ru Ru Ru Ru Ru Ru Ru Ru Ru Ru Ru Ru Ru Ru Ru Ru Ru Ru Ru Ru Ru Ru Ru Ru Ru Ru Ru Ru Ru Ru Ru Ru Ru Ru Ru Ru Ru Ru Ru Ru Ru Rh", "lowest_form_A": [[9.99, 3.34, 18.35], [12.06, 1.21, 18.32], [2.09, 4.08, 18.36], [14.12, -0.96, 18.36], [4.12, 1.94, 18.35], [5.0, 4.84, 18.37], [0.02, 6.22, 18.4], [6.19, -0.24, 18.4], [7.04, 2.65, 18.37], [7.91, 5.51, 18.37], [8.33, -2.35, 18.4], [9.15, 0.51, 18.36], [11.24, -1.65, 18.35], [8.7, 2.21, 19.55], [10.82, 0.04, 19.5], [11.66, 2.86, 19.5], [12.87, -2.19, 19.55], [2.87, 0.72, 19.5], [3.78, 3.61, 19.55], [9.57, 5.0, 19.54], [4.91, -1.5, 19.53], [5.77, 1.47, 19.54], [6.65, 4.33, 19.54], [1.76, 5.74, 19.53], [7.88, -0.61, 19.53], [4.61, 6.52, 19.54], [1.18, 5.91, 21.86], [5.34, -1.08, 21.86], [3.97, 1.2, 21.75], [2.53, 3.52, 21.76], [3.86, 5.81, 21.76], [8.02, -1.2, 21.86], [6.76, 1.18, 21.76], [5.32, 3.51, 21.74], [6.6, 5.89, 21.74], [10.68, -1.15, 21.75], [9.41, 1.17, 21.76], [8.02, 3.59, 21.74], [9.32, 6.0, 21.76], [13.42, -1.06, 21.76], [12.06, 1.21, 21.77], [10.7, 3.58, 21.75], [7.54, 7.19, 12.29], [9.54, 5.03, 12.26], [5.04, -1.45, 12.33], [0.81, 2.9, 12.09], [1.66, 5.78, 12.31], [7.92, -0.75, 12.33], [3.03, 0.77, 12.31], [3.78, 3.67, 12.29], [4.62, 6.46, 12.29], [10.89, -0.08, 12.3], [5.87, 1.48, 12.29], [6.68, 4.33, 12.3], [8.74, 2.12, 12.27], [-1.62, 6.71, 13.48], [0.42, 4.53, 13.42], [1.26, 7.45, 13.5], [2.5, 2.44, 13.4], [3.33, 5.32, 13.48], [9.6, -1.21, 13.47], [4.62, 0.24, 13.48], [5.42, 3.14, 13.47], [6.28, 6.01, 13.47], [12.55, -0.48, 13.44], [7.5, 0.94, 13.48], [8.33, 3.81, 13.45], [10.44, 1.67, 13.39], [7.94, 5.52, 14.67], [10.01, 3.35, 14.62], [0.02, 6.23, 14.67], [12.09, 1.22, 14.61], [2.09, 4.08, 14.63], [2.93, 6.98, 14.68], [3.35, -0.96, 14.67], [4.18, 1.93, 14.67], [5.0, 4.82, 14.68], [11.26, -1.68, 14.67], [6.25, -0.24, 14.68], [7.08, 2.63, 14.67], [9.17, 0.48, 14.65], [9.58, 5.03, 15.91], [11.66, 2.88, 15.88], [1.67, 5.76, 15.92], [2.92, 0.73, 15.89], [3.74, 3.62, 15.9], [4.59, 6.5, 15.92], [5.0, -1.45, 15.93], [5.82, 1.45, 15.92], [6.66, 4.33, 15.91], [12.92, -2.16, 15.91], [7.91, -0.71, 15.93], [8.74, 2.16, 15.9], [10.83, 0.01, 15.89], [8.32, 3.83, 17.15], [10.4, 1.68, 17.14], [0.42, 4.56, 17.16], [12.49, -0.47, 17.15], [2.49, 2.42, 17.14], [3.33, 5.3, 17.16], [9.16, 6.72, 17.16], [4.57, 0.24, 17.16], [5.39, 3.14, 17.16], [6.26, 6.02, 17.15], [6.66, -1.92, 17.2], [7.48, 0.97, 17.16], [9.57, -1.19, 17.17], [10.67, 0.45, 1.59], [9.34, 2.79, 1.55], [8.0, 5.11, 1.53], [6.62, 7.46, 1.56], [2.57, 0.41, 1.59], [1.25, 2.79, 1.6], [-0.1, 5.11, 1.54], [-1.48, 7.43, 1.54], [5.26, 0.41, 1.54], [3.93, 2.77, 1.55], [2.59, 5.14, 1.54], [1.22, 7.46, 1.51], [7.96, 0.44, 1.54], [6.62, 2.77, 1.53], [5.28, 5.13, 1.53], [3.92, 7.49, 1.54], [9.3, -0.34, 3.66], [7.96, 2.0, 3.65], [6.62, 4.34, 3.65], [5.25, 6.68, 3.66], [1.2, -0.35, 3.69], [-0.15, 2.01, 3.68], [-1.49, 4.35, 3.67], [-2.85, 6.68, 3.66], [3.92, -0.36, 3.66], [2.57, 1.99, 3.68], [1.22, 4.36, 3.66], [-0.14, 6.68, 3.65], [6.61, -0.35, 3.65], [5.27, 1.99, 3.65], [3.92, 4.34, 3.67], [2.56, 6.69, 3.65], [7.95, 0.45, 5.83], [6.61, 2.79, 5.83], [5.25, 5.12, 5.83], [3.89, 7.46, 5.83], [10.64, 0.45, 5.81], [9.3, 2.8, 5.82], [7.95, 5.13, 5.83], [6.59, 7.46, 5.83], [2.54, 0.44, 5.82], [1.2, 2.79, 5.8], [-0.15, 5.13, 5.83], [-1.52, 7.46, 5.83], [5.25, 0.44, 5.83], [3.9, 2.78, 5.83], [2.55, 5.12, 5.84], [1.19, 7.47, 5.83], [9.28, -0.34, 7.93], [7.96, 2.02, 7.94], [6.59, 4.35, 7.96], [5.22, 6.67, 7.95], [11.96, -0.33, 7.91], [10.68, 2.05, 7.89], [9.29, 4.38, 7.95], [7.91, 6.7, 7.94], [3.87, -0.33, 7.92], [2.5, 2.02, 7.94], [1.18, 4.3, 7.94], [-0.19, 6.71, 7.94], [6.6, -0.33, 7.94], [5.26, 2.0, 7.94], [3.89, 4.31, 7.96], [2.52, 6.67, 7.94], [7.92, 0.45, 10.07], [6.65, 2.79, 10.1], [5.22, 5.08, 10.11], [3.79, 7.46, 10.08], [9.38, 2.9, 10.06], [7.91, 5.18, 10.1], [6.48, 7.49, 10.09], [2.46, 0.43, 10.01], [-0.12, 5.18, 10.06], [-1.58, 7.52, 10.08], [5.23, 0.38, 10.07], [3.88, 2.68, 10.08], [2.52, 5.07, 10.08], [1.17, 7.49, 10.06], [10.59, 0.55, 10.02]], "top_of_the_easiest_route_A": [[9.99, 3.34, 18.35], [12.06, 1.21, 18.32], [2.09, 4.08, 18.36], [14.12, -0.96, 18.36], [4.12, 1.94, 18.35], [5.0, 4.84, 18.37], [0.02, 6.22, 18.4], [6.19, -0.24, 18.4], [7.04, 2.65, 18.37], [7.91, 5.51, 18.37], [8.33, -2.35, 18.4], [9.15, 0.51, 18.36], [11.24, -1.65, 18.35], [8.7, 2.21, 19.55], [10.82, 0.04, 19.5], [11.66, 2.86, 19.5], [12.87, -2.19, 19.55], [2.87, 0.72, 19.5], [3.78, 3.61, 19.55], [9.57, 5.0, 19.54], [4.91, -1.5, 19.53], [5.77, 1.47, 19.54], [6.65, 4.33, 19.54], [1.76, 5.74, 19.53], [7.88, -0.61, 19.53], [4.61, 6.52, 19.54], [1.18, 5.91, 21.86], [5.34, -1.08, 21.86], [3.97, 1.2, 21.75], [2.53, 3.52, 21.76], [3.86, 5.81, 21.76], [8.02, -1.2, 21.86], [6.76, 1.18, 21.76], [5.32, 3.51, 21.74], [6.6, 5.89, 21.74], [10.68, -1.15, 21.75], [9.41, 1.17, 21.76], [8.02, 3.59, 21.74], [9.32, 6.0, 21.76], [13.42, -1.06, 21.76], [12.06, 1.21, 21.77], [10.7, 3.58, 21.75], [7.54, 7.24, 12.28], [9.53, 5.09, 12.28], [5.02, -1.39, 12.34], [0.79, 2.98, 12.32], [1.68, 5.85, 12.31], [7.92, -0.65, 12.15], [2.99, 0.83, 12.31], [3.76, 3.68, 12.3], [4.61, 6.5, 12.29], [10.88, -0.02, 12.23], [5.83, 1.5, 12.31], [6.66, 4.36, 12.23], [8.73, 2.16, 12.34], [-1.64, 6.76, 13.49], [0.41, 4.63, 13.47], [1.28, 7.51, 13.47], [2.49, 2.48, 13.45], [3.34, 5.36, 13.48], [9.6, -1.16, 13.42], [4.6, 0.28, 13.5], [5.41, 3.18, 13.46], [6.28, 6.02, 13.44], [12.54, -0.44, 13.45], [7.49, 0.97, 13.49], [8.32, 3.85, 13.46], [10.43, 1.68, 13.44], [7.92, 5.54, 14.66], [9.99, 3.4, 14.68], [0.02, 6.27, 14.67], [12.08, 1.24, 14.64], [2.09, 4.14, 14.67], [2.92, 7.03, 14.65], [3.35, -0.94, 14.67], [4.16, 1.96, 14.67], [5.01, 4.85, 14.66], [11.27, -1.65, 14.66], [6.26, -0.22, 14.67], [7.06, 2.67, 14.68], [9.17, 0.49, 14.65], [9.58, 5.06, 15.92], [11.65, 2.91, 15.9], [1.68, 5.8, 15.93], [2.92, 0.74, 15.9], [3.75, 3.64, 15.91], [4.59, 6.52, 15.91], [5.0, -1.42, 15.93], [5.82, 1.47, 15.92], [6.66, 4.35, 15.91], [12.91, -2.15, 15.91], [7.91, -0.7, 15.92], [8.73, 2.18, 15.9], [10.82, 0.02, 15.89], [8.32, 3.84, 17.15], [10.39, 1.68, 17.15], [0.42, 4.58, 17.17], [12.49, -0.46, 17.15], [2.49, 2.43, 17.16], [3.34, 5.31, 17.16], [9.15, 6.73, 17.16], [4.57, 0.25, 17.17], [5.39, 3.15, 17.16], [6.25, 6.03, 17.15], [6.66, -1.91, 17.19], [7.48, 0.98, 17.16], [9.57, -1.18, 17.16], [10.67, 0.43, 1.59], [9.35, 2.76, 1.55], [8.0, 5.09, 1.52], [6.62, 7.44, 1.55], [2.58, 0.38, 1.59], [1.25, 2.76, 1.59], [-0.1, 5.09, 1.54], [-1.47, 7.41, 1.54], [5.26, 0.39, 1.53], [3.94, 2.74, 1.56], [2.6, 5.11, 1.54], [1.23, 7.44, 1.51], [7.96, 0.42, 1.54], [6.63, 2.74, 1.53], [5.29, 5.11, 1.52], [3.92, 7.46, 1.53], [9.31, -0.39, 3.65], [7.97, 1.97, 3.65], [6.62, 4.3, 3.65], [5.26, 6.64, 3.66], [1.2, -0.39, 3.67], [-0.14, 1.97, 3.68], [-1.48, 4.32, 3.65], [-2.84, 6.63, 3.65], [3.93, -0.4, 3.66], [2.58, 1.95, 3.68], [1.23, 4.31, 3.67], [-0.13, 6.64, 3.65], [6.61, -0.39, 3.66], [5.28, 1.94, 3.66], [3.93, 4.3, 3.67], [2.56, 6.64, 3.66], [7.96, 0.39, 5.81], [6.62, 2.72, 5.83], [5.27, 5.05, 5.84], [3.9, 7.39, 5.8], [10.65, 0.38, 5.8], [9.33, 2.75, 5.78], [7.95, 5.07, 5.83], [6.6, 7.4, 5.82], [2.55, 0.37, 5.81], [1.21, 2.71, 5.8], [-0.15, 5.07, 5.82], [-1.51, 7.4, 5.82], [5.26, 0.38, 5.84], [3.94, 2.71, 5.83], [2.56, 5.05, 5.83], [1.2, 7.42, 5.83], [9.26, -0.44, 7.87], [8.0, 1.96, 7.87], [6.6, 4.24, 7.97], [5.22, 6.62, 7.93], [11.95, -0.4, 7.9], [10.63, 1.93, 7.92], [9.29, 4.32, 7.92], [7.91, 6.63, 7.92], [3.88, -0.44, 7.93], [2.57, 1.9, 7.9], [1.2, 4.23, 7.93], [-0.17, 6.62, 7.92], [6.64, -0.37, 7.98], [5.32, 1.91, 7.97], [3.91, 4.24, 7.95], [2.53, 6.57, 7.95], [7.24, 1.57, 10.26], [5.19, 5.07, 10.09], [3.78, 7.34, 10.07], [9.96, 0.51, 10.13], [7.88, 5.12, 10.09], [6.45, 7.46, 10.07], [2.51, 0.28, 10.0], [1.24, 2.53, 10.01], [-0.06, 5.16, 10.04], [-1.56, 7.31, 10.07], [5.12, 0.19, 10.12], [3.95, 2.6, 10.08], [2.52, 4.9, 10.1], [1.17, 7.4, 10.05], [9.48, 2.97, 10.19]]}, "run_times": ["search for forms and paths on the learned potential PET-MAD, 16 runs (95 to 187 atoms): 2 to 2,223 s each on 8 vCPUs (AMD EPYC, Intel Xeon).", "search for forms and paths on the learned potential PET-MAD, 2 runs (186 to 188 atoms): 3,522 to 11,366 s each on 16 vCPUs (AMD EPYC).", "force constants on the learned potential PET-MAD, from which DFT's optimiser starts, 13 runs (186 to 187 atoms): 52 to 337 s each on 8 vCPUs (AMD EPYC, Intel Xeon).", "r²SCAN relaxations of forms, paths and saddles in the DFT code, 15 runs (186 to 187 atoms): 22 to 181 s each on one H100.", "r²SCAN single point, with a search for lower electronic states, in the DFT code, 14 runs (186 to 187 atoms): 77 to 124 s each on one H100.", "PBEsol stresses of the perfect crystal, for its lattice, in the DFT code (2 atoms): 13 s on 16 vCPUs (AMD EPYC).", "PBEsol single point, with a search for lower electronic states, in the DFT code, 6 runs (186 to 187 atoms): 41 to 75 s each on one H100.", "RPBE stresses of the perfect crystal, for its lattice, in the DFT code (2 atoms): 13 s on 16 vCPUs (AMD EPYC).", "RPBE single point, with a search for lower electronic states, in the DFT code, 6 runs (186 to 187 atoms): 44 to 74 s each on one H100.", "r²SCAN single point, with a search for lower electronic states, in the DFT code (187 atoms): 119 s on one H200.", "PBEsol single point, with a search for lower electronic states, in the DFT code (187 atoms): 71 s on one H200.", "RPBE single point, with a search for lower electronic states, in the DFT code (187 atoms): 74 s on one H200.", "r²SCAN relaxations of forms, paths and saddles in the DFT code, 11 runs (95 to 96 atoms): 246 to 1,069 s each on 8 vCPUs (AMD EPYC 9755).", "r²SCAN single point, with a search for lower electronic states, in the DFT code, 9 runs (95 to 96 atoms): 584 to 1,390 s each on 8 vCPUs (AMD EPYC, AMD EPYC 9755).", "PBEsol single point, with a search for lower electronic states, in the DFT code, 4 runs (95 to 96 atoms): 355 to 782 s each on 8 vCPUs (AMD EPYC, AMD EPYC 9755).", "RPBE single point, with a search for lower electronic states, in the DFT code, 4 runs (95 to 96 atoms): 338 to 822 s each on 8 vCPUs (AMD EPYC, AMD EPYC 9755)."]}